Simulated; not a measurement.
{"material": "amorphous Zr₀.₆Zn₀.₄O₁.₆ on GaN", "family": "amorphous insulators on GaN and silicon carbide", "design": {"channel": "GaN", "host": "Zr", "guest": "Zn", "share": 0.4, "nitrogen": 0}, "what": "one cell of amorphous Zr₀.₆Zn₀.₄O₁.₆", "formula": "Zn17Zr25O67", "method": "Quenched from the melt with the learned potential PET-MAD, which also gave the vibrations, and relaxed with its cell in r²SCAN (our DFT code). The gap with vibrations is from one snapshot, so its difference from the gap at rest is noisy. A gap is at Γ. It passes over one filled level for every 20 anions, and up to as many empty ones that are spread over fewer than ten atoms. The optical permittivity is from r²SCAN in VASP.", "check_against_measurements": {"summary": "Barriers for holes were compared with 18 photoemission values from three groups, mostly of simple oxides on GaN. A change of insulator within one group's values was 0.63 eV off, against 1.03 eV for predicting no change, but among the metal oxides alone it was hardly better than predicting no change. Barriers for electrons failed the same check (1.6 eV off, no better than no change), and oxynitrides, the interface's own dipole and the other properties are unchecked.", "properties": {"barrier for holes": {"bar": "missed, with an error in a change of 0.63 eV, where 0.5 was allowed and predicting no change gives 1.03", "least_change_taken_as_resolved": "0.65 eV"}}, "failed": {"barrier for electrons": "an error in a change of 1.63 eV, against a bar of 0.50 and 1.60 for predicting no change"}}, "known_limit": "Against 12 measured cases on GaN and SiC, ten of this method's conduction edges were within about 0.8 eV, as often high as low. MgO's was about 3 eV too low, and that of an oxide of Al and Ti 1.5 eV too high. So a change in the barrier for electrons between insulators was no better than predicting none.", "caveats": ["By our own rule, a cell is partly crystallised if its cations' strongest Bragg peak is over half a perfect crystal's. Glassy ones have 0.15 to 0.4 of it, and some lie between.", "The hybrid's gaps of these glasses can miss those of real films by about 2 eV either way. Silica's is 9.9 eV against a measured 8.9 (Afanas'ev and Stesmans, 2000), and MgO's barriers on GaN are 2.3 eV for holes and 0.1 for electrons, against a measured 1.2 and 2.8 (Supardan and colleagues, 2019)."], "quench_ps": 15.3, "partly_crystallised": false, "density_g_cm3": 5.397, "optical_permittivity_zz": 4.381, "gap_ev": {"r2scan": 3.762, "hse06": 4.956, "dielectric_dependent_pbe0": 5.487, "dielectric_dependent_pbe0_with_vibrations": 5.345}, "cations": {"Zn": {"anions_around": 4.176, "median_bond_angstrom": 1.987}, "Zr": {"anions_around": 6.52, "median_bond_angstrom": 2.148}}, "largest_force_left_ev_angstrom": 0.048, "structure_from_learned_potential": {"lattice_angstrom": [[11.137, 0.0, 0.0], [0.0, 11.137, 0.0], [0.0, 0.0, 11.137]], "sites_fractional": [["Zn", 0.1644, 0.1385, 0.3427], ["O", 0.4836, 0.0661, 0.5302], ["O", 0.2795, 0.3984, 0.6645], ["Zn", 0.8684, 0.7754, 0.3957], ["O", 0.5034, 0.9935, 0.8656], ["O", 0.1546, 0.2531, 0.2068], ["O", 0.0926, 0.1531, 0.7387], ["O", 0.1907, 0.1825, 0.5075], ["O", 0.1282, 0.9725, 0.9375], ["O", 0.9593, 0.8391, 0.2493], ["Zr", 0.568, 0.7566, 0.2123], ["O", 0.8756, 0.6135, 0.3057], ["O", 0.7683, 0.8555, 0.5065], ["O", 0.5343, 0.8358, 0.6016], ["O", 0.2312, 0.302, 0.9606], ["Zn", 0.1717, 0.0375, 0.0874], ["Zr", 0.6939, 0.9655, 0.8928], ["O", 0.2853, 0.4494, 0.2299], ["Zn", 0.7081, 0.1935, 0.6494], ["Zr", 0.2601, 0.6703, 0.8105], ["O", 0.8406, 0.4696, 0.5527], ["Zn", 0.8178, 0.4596, 0.7208], ["Zr", 0.032, 0.1017, 0.5597], ["Zr", 0.8269, 0.972, 0.1636], ["Zr", 0.2714, 0.5954, 0.0946], ["O", 0.8765, 0.0471, 0.878], ["O", 0.6882, 0.6547, 0.1184], ["O", 0.4069, 0.3509, 0.4663], ["Zr", 0.5519, 0.422, 0.9375], ["Zr", 0.2135, 0.2872, 0.7867], ["O", 0.1199, 0.4692, 0.4339], ["O", 0.4694, 0.3035, 0.2492], ["O", 0.6742, 0.3834, 0.085], ["Zn", 0.1022, 0.421, 0.269], ["Zn", 0.1973, 0.0167, 0.7915], ["O", 0.2489, 0.7812, 0.4451], ["Zr", 0.7788, 0.6765, 0.9474], ["O", 0.6826, 0.0261, 0.7161], ["O", 0.5019, 0.2515, 0.019], ["O", 0.8711, 0.5427, 0.0675], ["Zr", 0.1194, 0.8167, 0.604], ["Zn", 0.9626, 0.5485, 0.4705], ["O", 0.6769, 0.0626, 0.0487], ["O", 0.1117, 0.7836, 0.7905], ["Zn", 0.2263, 0.3474, 0.5052], ["Zr", 0.9703, 0.2278, 0.1629], ["Zr", 0.0107, 0.4755, 0.9435], ["Zr", 0.4642, 0.4342, 0.6384], ["O", 0.3307, 0.111, 0.0844], ["Zn", 0.4194, 0.751, 0.4873], ["O", 0.2357, 0.9937, 0.2611], ["O", 0.4963, 0.3429, 0.7901], ["Zr", 0.5525, 0.6928, 0.7457], ["Zr", 0.7619, 0.4845, 0.2143], ["Zn", 0.4213, 0.1297, 0.9285], ["O", 0.1816, 0.5471, 0.9167], ["Zr", 0.6248, 0.9476, 0.4461], ["O", 0.3154, 0.7286, 0.9863], ["O", 0.074, 0.9486, 0.464], ["O", 0.0409, 0.3656, 0.7963], ["O", 0.8097, 0.8676, 0.0212], ["O", 0.7118, 0.8856, 0.2762], ["O", 0.1622, 0.7133, 0.2052], ["O", 0.3324, 0.1348, 0.7777], ["O", 0.5479, 0.0877, 0.2869], ["O", 0.503, 0.8349, 0.3647], ["O", 0.6493, 0.5647, 0.8677], ["O", 0.6218, 0.5442, 0.3322], ["O", 0.804, 0.1542, 0.2054], ["O", 0.8176, 0.8103, 0.8034], ["O", 0.9136, 0.3783, 0.2539], ["Zr", 0.6269, 0.2122, 0.1573], ["O", 0.4215, 0.5717, 0.7731], ["O", 0.9894, 0.94, 0.6776], ["Zr", 0.4424, 0.4867, 0.3216], ["Zr", 0.5378, 0.2199, 0.4255], ["O", 0.6159, 0.7889, 0.8976], ["O", 0.9997, 0.0487, 0.1368], ["O", 0.4869, 0.8785, 0.1175], ["Zr", 0.9802, 0.8803, 0.8781], ["O", 0.0916, 0.517, 0.1192], ["O", 0.9827, 0.1655, 0.3877], ["O", 0.9781, 0.7288, 0.9917], ["O", 0.701, 0.1164, 0.4687], ["O", 0.7688, 0.3076, 0.7936], ["O", 0.6833, 0.312, 0.3247], ["O", 0.954, 0.2957, 0.998], ["Zn", 0.2202, 0.6028, 0.4757], ["Zr", 0.1395, 0.8554, 0.3237], ["O", 0.4044, 0.4671, 0.031], ["O", 0.8867, 0.1791, 0.6323], ["Zr", 0.3306, 0.3017, 0.1112], ["O", 0.3971, 0.5772, 0.4742], ["Zn", 0.8208, 0.2185, 0.3884], ["O", 0.5969, 0.5682, 0.6184], ["Zn", 0.8144, 0.9168, 0.6578], ["Zn", 0.685, 0.4816, 0.4885], ["Zr", 0.9207, 0.2142, 0.8164], ["Zn", 0.4449, 0.8426, 0.9549], ["O", 0.2597, 0.9402, 0.6464], ["O", 0.4229, 0.6383, 0.2126], ["O", 0.0166, 0.7163, 0.4823], ["O", 0.6087, 0.3226, 0.569], ["Zn", 0.4125, 0.0071, 0.2072], ["O", 0.3995, 0.8014, 0.7786], ["O", 0.8902, 0.5618, 0.8387], ["Zr", 0.9851, 0.6694, 0.1614], ["Zr", 0.4347, 0.9766, 0.6857], ["O", 0.211, 0.6557, 0.6383]]}, "structure_after_r2scan": {"lattice_angstrom": [[11.175, 0.066, -0.064], [0.066, 11.027, 0.203], [-0.064, 0.203, 11.151]], "sites_fractional": [["Zn", 0.1697, 0.1277, 0.3451], ["O", 0.4825, 0.0687, 0.5275], ["O", 0.2832, 0.3975, 0.6619], ["Zn", 0.8591, 0.772, 0.3941], ["O", 0.5048, 0.9947, 0.8611], ["O", 0.1564, 0.2484, 0.2088], ["O", 0.0935, 0.1558, 0.7375], ["O", 0.1916, 0.1805, 0.505], ["O", 0.1288, 0.975, 0.9403], ["O", 0.9556, 0.8352, 0.2487], ["Zr", 0.571, 0.7518, 0.2138], ["O", 0.8701, 0.6102, 0.306], ["O", 0.7657, 0.8524, 0.5095], ["O", 0.5306, 0.8376, 0.5978], ["O", 0.2344, 0.3009, 0.9608], ["Zn", 0.1748, 0.0369, 0.0888], ["Zr", 0.6945, 0.9668, 0.8922], ["O", 0.2838, 0.4471, 0.2329], ["Zn", 0.7125, 0.1994, 0.6501], ["Zr", 0.2629, 0.6692, 0.8125], ["O", 0.8385, 0.4842, 0.5582], ["Zn", 0.8109, 0.469, 0.7254], ["Zr", 0.0322, 0.1059, 0.5587], ["Zr", 0.8268, 0.9681, 0.1621], ["Zr", 0.2679, 0.5978, 0.098], ["O", 0.8793, 0.0471, 0.8821], ["O", 0.6788, 0.6469, 0.1139], ["O", 0.4077, 0.3481, 0.4665], ["Zr", 0.5449, 0.427, 0.9359], ["Zr", 0.213, 0.2891, 0.7872], ["O", 0.1195, 0.4694, 0.4345], ["O", 0.4715, 0.3044, 0.2501], ["O", 0.6718, 0.3841, 0.0801], ["Zn", 0.101, 0.416, 0.2729], ["Zn", 0.1982, 0.0156, 0.7924], ["O", 0.2461, 0.7794, 0.4497], ["Zr", 0.7777, 0.6769, 0.9468], ["O", 0.6882, 0.0304, 0.7169], ["O", 0.4982, 0.2531, 0.0191], ["O", 0.8702, 0.5445, 0.0696], ["Zr", 0.1175, 0.8182, 0.603], ["Zn", 0.9639, 0.5499, 0.4705], ["O", 0.6792, 0.0665, 0.0449], ["O", 0.1182, 0.7897, 0.7916], ["Zn", 0.2312, 0.344, 0.5037], ["Zr", 0.9711, 0.2238, 0.1675], ["Zr", 0.0115, 0.4757, 0.9465], ["Zr", 0.4668, 0.4324, 0.6364], ["O", 0.335, 0.1081, 0.0879], ["Zn", 0.4177, 0.7532, 0.4824], ["O", 0.2369, 0.9851, 0.2616], ["O", 0.5045, 0.3405, 0.7891], ["Zr", 0.5518, 0.6932, 0.7433], ["Zr", 0.7576, 0.4809, 0.213], ["Zn", 0.4233, 0.1285, 0.9299], ["O", 0.1811, 0.5492, 0.9209], ["Zr", 0.6223, 0.9462, 0.4449], ["O", 0.3154, 0.7311, 0.9855], ["O", 0.0755, 0.9542, 0.4606], ["O", 0.0435, 0.3693, 0.7989], ["O", 0.799, 0.8604, 0.0281], ["O", 0.7141, 0.8765, 0.2787], ["O", 0.1588, 0.7108, 0.2085], ["O", 0.3311, 0.1351, 0.7781], ["O", 0.5514, 0.0851, 0.2869], ["O", 0.4971, 0.8423, 0.3578], ["O", 0.6541, 0.5628, 0.8625], ["O", 0.6186, 0.5477, 0.331], ["O", 0.8046, 0.1501, 0.2059], ["O", 0.8209, 0.8156, 0.8079], ["O", 0.9142, 0.3763, 0.2515], ["Zr", 0.6278, 0.2111, 0.1538], ["O", 0.4249, 0.5673, 0.7791], ["O", 0.9882, 0.9429, 0.674], ["Zr", 0.4395, 0.4868, 0.322], ["Zr", 0.5405, 0.2203, 0.4223], ["O", 0.6165, 0.7877, 0.8906], ["O", 0.0011, 0.0445, 0.1395], ["O", 0.4949, 0.8771, 0.1124], ["Zr", 0.9847, 0.8816, 0.8764], ["O", 0.0901, 0.5155, 0.1215], ["O", 0.9837, 0.1676, 0.3838], ["O", 0.9796, 0.7315, 0.9931], ["O", 0.7011, 0.1139, 0.4687], ["O", 0.7734, 0.3086, 0.7916], ["O", 0.6861, 0.3132, 0.3171], ["O", 0.9565, 0.2947, 0.9994], ["Zn", 0.2201, 0.5989, 0.484], ["Zr", 0.1328, 0.8508, 0.325], ["O", 0.4013, 0.4688, 0.035], ["O", 0.8896, 0.1872, 0.6294], ["Zr", 0.3296, 0.2994, 0.1138], ["O", 0.3963, 0.5763, 0.4748], ["Zn", 0.8204, 0.2155, 0.3874], ["O", 0.5947, 0.5705, 0.6176], ["Zn", 0.8136, 0.9194, 0.6561], ["Zn", 0.6857, 0.4928, 0.489], ["Zr", 0.9245, 0.2165, 0.8168], ["Zn", 0.4474, 0.8407, 0.9525], ["O", 0.2557, 0.9452, 0.6441], ["O", 0.4191, 0.6411, 0.2136], ["O", 0.0164, 0.7211, 0.478], ["O", 0.6119, 0.3264, 0.5624], ["Zn", 0.4158, 0.996, 0.2129], ["O", 0.3996, 0.8017, 0.7752], ["O", 0.8918, 0.5654, 0.8408], ["Zr", 0.9823, 0.6669, 0.1632], ["Zr", 0.4289, 0.9794, 0.6831], ["O", 0.204, 0.652, 0.6438]]}, "run_times": ["r²SCAN and HSE06 on the channel's crystal in our DFT code (4 atoms): 11 s on 16 vCPUs (Intel Xeon).", "melt, quench and vibrations of the glass with PET-MAD, 6 runs (109 atoms): 2,096 to 2,521 s each on 4 vCPUs (AMD EPYC).", "r²SCAN relaxation of the glass in our DFT code, 6 runs (109 atoms): 171 to 1,187 s each on 16 vCPUs (AMD EPYC, Intel Xeon).", "levels of the glass in our DFT code, once with HSE06 and twice with dielectric-dependent PBE0, 6 runs (109 atoms): 314 to 492 s each on 16 vCPUs (AMD EPYC, Intel Xeon).", "melt and quench of the insulator on the channel with PET-MAD, 10 runs (294 atoms): 824 to 2,091 s each on 16 vCPUs (AMD EPYC, Intel Xeon).", "r²SCAN relaxation of the stack in our DFT code, 10 runs (384 atoms): 339 to 1,074 s each on 16 vCPUs (AMD EPYC, Intel Xeon)."]}